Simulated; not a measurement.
{"formula": "Sr2Pt3Zn", "space_group": "P6_3/mmc", "property": "optical response and colour of a metal", "method": {"name": "r²SCAN", "program": "dft", "known_error": "In our tests on 21 metals, its reflectance near 633 nm missed the measured one by 4 percentage points in the median, but by 19 to 28 in copper, TiN and AuAl₂, and in an earlier test by 38 in VN."}, "notes": ["The spectrum is that of independent particles, without local fields or spin–orbit coupling. The free electrons' damping isn't calculated, but taken as 0.1 eV. The transitions between bands are smeared by 0.1 eV, and their lifetimes, which would smooth peaks and dips, are left out.", "A reflectance is a flat surface's at normal incidence, and the colour is that of its mirror reflection in daylight. They and ε are means over polarisations. The film is free-standing and has that mean ε, and the sunlight is AM1.5G. The sphere is far smaller than the wavelength, and a value for a range is a mean over photon energy. The dip is the lowest clear local minimum from 390 to 750 nm, and its place is only rough.", "The lowest plasmon is taken as the first energy at which ε₁ rises through zero with an ε₂ under 2, or under 5 if that zero is sharp. The strongest peak of energy loss can lie far higher. Over 8 eV ε₁ often grazes zero, so the plasmon can be many eV wide, and another zero could have counted. Its energy hasn't been tested against measurement."], "values": {"unscreened_plasma_energy_of_free_electrons_eV": 3.61, "polarisation_of_plasmon_and_onset": "none, as they are those of the mean ε", "lowest_plasmon_eV": 11.71, "interband_onset_eV": null, "reflectance_percent": {"450 nm": 48, "550 nm": 47, "633 nm": 47, "650 nm": 46}, "permittivity_at_633_nm": {"ε1": -0.19, "ε2": 18}, "dip_in_reflectance": {"wavelength_nm": 660, "reflectance_percent": 46}, "interband_ε2": {"0.5 eV": 53, "0.75 eV": 55, "1 eV": 28, "1.25 eV": 18, "1.5 eV": 17, "2 eV": 18, "3 eV": 13, "5 eV": 6.1}, "plasmonic_quality_−ε1/ε2_at_633_nm": 0.01, "colour_CIELAB": {"L*": 74, "a*": 0, "b*": -1, "C*": 1}, "sunlight_absorbed_by_an_opaque_piece_percent": 44, "daylight_through_a_10_nm_film_percent": 31, "width_of_hyperbolic_range_eV": 0.0, "absorption_of_a_small_sphere_in_water_um2_per_um3": {"400 to 700 nm": 16, "700 to 1350 nm": 8.1}, "mean_interband_ε2_from_800_to_2500_nm": 34}, "structure": {"cell": {"a": 5.682, "c": 8.574}, "sites": [["Sr", "4f", "1/3", "2/3", 0.0648], ["Pt", "6h", 0.8339, 0.6678, 0.25], ["Zn", "2a", 0, 0, 0]], "relaxed_in": "r²SCAN", "starting_structure": "a calculated one from the Alexandria database"}, "ground_state": {"method": "r²SCAN", "program": "dft", "energy_above_hull_meV_per_atom": 36, "magnetic_order": "none"}, "notes_on_the_results": {"notes": ["The free electrons' plasma energy is 3.61 eV (3.6 across c and 3.7 along c). The mean ε₁ first rises through zero at 1.69 eV, but with an ε₂ of 16 that is too damped to count as a plasmon. The lowest zero that is sharp, or has little loss, is the plasmon at 11.71 eV.", "Up to 8 eV, the mean ε₂ of the transitions between bands has a local peak of 4.5 at 6.6 eV. It is already over 1 at 0.3 eV, the lowest energy that is looked at, so no onset is given. A clear window, in which it stays under 1 just above the plasmon, is looked for only where the plasmon lies under 5 eV.", "At 633 nm, by axis, ε is −1.1 + 25i across c and 1.6 + 4.5i along c. Depending on the polarisation, it reflects 58% across c and 23% along c, a contrast of 35 points.", "Between 0.5 and 5 eV, a small sphere of it in water absorbs with its most prominent peak at 1.71 eV, where its cross-section for each volume is 18 μm² per μm³ and ε is −3.1 + 4.8i for the polarisation that absorbs most. By 5 eV that cross-section has risen further, to 77. The sphere's plasmon needs ε₁ near −3.5 and a small ε₂.", "From 1.94 eV to 3.56 eV, ε₁ is negative for one polarisation and positive for another, and that is the widest of several such stretches. But to count as hyperbolic it has to be larger in size than ε₂ in both, and no such range is 0.05 eV wide. Within that stretch it comes nearest at 3.15 eV, where ε is −4.5 + 11i across c and 5.9 + 14i along c."]}, "run_times": {"this_property": ["r²SCAN single point with independent-particle optics (12 atoms, 320 k-points, 206 bands, k·p interpolation between the k-points): 2.1 min on 4 vCPUs (AMD EPYC)."]}}